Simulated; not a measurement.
{"formula": "Cs4Mn2PdF12", "space_group": "I4_1/amd", "property": "orbital make-up of the electronic states", "method": {"name": "r²SCAN+U (U = 1.7 eV on Mn), with Löwdin's projections of the states", "program": "our DFT code", "known_error": "In our tests on eleven compounds of Cr to Ni, VASP's U, which acts on other orbitals than our DFT code's, gave the d states 1 to 9 points more of the valence edge, in one made the lowest empty state another band's, and moved the d states' centre up by up to 0.4 eV and the anion's p down by up to 0.6 in the five where those were compared, while another choice of orbitals often changes a share by 10 to 60% of itself."}, "notes": ["Our DFT code projects the states on free atoms' orbitals, made orthogonal by Löwdin's method, and our own script averages over energy, so counts and shares are approximate.", "A shell's centre is the mean energy of the middle 80% of its filled states, over all its element's atoms, and its marks are the means around their 10% and 90% points. Its count includes its share of the bonds, so a formally empty shell has one too.", "What a shell has below the lowest energy that is counted, as in the 2s bands of N, O and F, is left out, so its count can be short.", "Energies are from the valence-band top, and states are counted down to −12 eV, or −17 for Cs 5p. A shell may have gaps between its marks, so its centre is a mean and needn't be a level. Weight in a distant band can pull a mark far out, and the centre too.", "The U lowers the filled states of the shell that it acts on and raises the empty ones, so these figures depend on its size.", "The shares of the highest filled and the lowest empty state are means over any states that are degenerate with them. Those within 0.3 eV can differ, since a flatter band nearby can outweigh that state.", "The rest of the states lies in shells that aren't named, such as most elements' outer s, or in no orbital, as between the atoms. Most metals' empty p shells aren't projected on, so their neighbours' counts and shares take in part of that weight.", "The empty d shell of Cs isn't projected on, so the other atoms' shares take in part of that weight.", "These states are calculated without spin–orbit coupling, which would split Cs 5p.", "The remaining notes are on the crystal's structure and ground state.", "In our tests on five chlorides and bromides, the gap in r²SCAN with a U was up to 1.5 eV too narrow. We have tested no fluoride, whose gap may be several eV too narrow.", "r²SCAN+U can choose the wrong magnetic order, or give one to a crystal that really has none."], "caution": "The crystal's structure or ground state is in some doubt; see the notes after the results.", "structure": {"origin_choice": 2, "cell": {"a": 8.566, "c": 19.198}, "sites": [["Cs", "16f", 0.2581, 0, 0], ["Mn", "8e", 0, 0.25, 0.1231], ["Pd", "4a", 0, 0.75, 0.125], ["F", "8e", 0, 0.25, 0.0269], ["F", "8e", 0, 0.25, 0.2193], ["F", "16h", 0, 0.016, 0.8756], ["F", "16h", 0, 0.0368, 0.6269]], "relaxed_in": "r²SCAN+U (U = 1.7 eV on Mn)", "starting_structure": "a measured one from the Crystallography Open Database"}, "values": {"filled_shells": {"Cs 5p": {"electrons_per_atom": 6.0, "centre_eV": -6.37, "lower_mark_eV": -6.8, "upper_mark_eV": -4.8}, "Mn 3d": {"electrons_per_atom": 4.8, "centre_eV": -3.76, "lower_mark_eV": -5.8, "upper_mark_eV": -1.5}, "Pd 4d": {"electrons_per_atom": 8.4, "centre_eV": -1.1, "lower_mark_eV": -5.1, "upper_mark_eV": 0.0}, "F 2p": {"electrons_per_atom": 5.7, "centre_eV": -3.66, "lower_mark_eV": -5.6, "upper_mark_eV": -2.3}}, "shares_within_0.3_eV_of_the_valence_band_top_percent": {"Pd 4d": 79, "F 2p": 11, "Mn 3d": 2, "the rest": 9}, "shares_within_0.3_eV_of_the_conduction_band_bottom_percent": {"Pd 4d": 60, "F 2p": 28, "Mn 3d": 6, "the rest": 6}, "shares_of_the_highest_filled_state_percent": {"Pd 4d": 76, "F 2p": 11, "Mn 3d": 3, "the rest": 10}, "shares_of_the_lowest_empty_state_percent": {"Pd 4d": 62, "F 2p": 24, "Mn 3d": 7, "the rest": 7}}, "ground_state": {"method": "r²SCAN+U", "program": "our DFT code", "energy_above_hull_meV_per_atom": 25, "magnetic_order": "antiferromagnetic"}, "notes_on_the_results": {"notes": ["The highest energy at which Cs 5p holds most of the states is −6.04 eV, with no empty range between that and the next filled states.", "The remaining notes are on the crystal's structure and ground state.", "The electrons with a U may settle in several states, and this is the lowest that a search found in this cell."]}, "run_times": {"this_property": ["Our DFT code, r²SCAN+U single point with density of states (38 atoms, 4×4×4 k-mesh, 7×7×7 k-mesh for the density of states, spin-polarised): 5.8 min on 16 vCPUs (AMD EPYC)."]}}